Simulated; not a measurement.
{"formula": "HfZrBiAs", "space_group": "P-6m2", "property": "optical response and colour of a metal", "method": {"name": "r²SCAN", "program": "dft", "known_error": "In our tests on 21 metals, its reflectance near 633 nm missed the measured one by 4 percentage points in the median, but by 19 to 28 in copper, TiN and AuAl₂, and in an earlier test by 38 in VN."}, "notes": ["The spectrum is that of independent particles, without local fields or spin–orbit coupling. The free electrons' damping isn't calculated, but taken as 0.1 eV. The transitions between bands are smeared by 0.1 eV, and their lifetimes, which would smooth peaks and dips, are left out.", "A reflectance is a flat surface's at normal incidence, and the colour is that of its mirror reflection in daylight. They and ε are means over polarisations. The film is free-standing and has that mean ε, and the sunlight is AM1.5G. The sphere is far smaller than the wavelength, and a value for a range is a mean over photon energy. The dip is the lowest clear local minimum from 390 to 750 nm, and its place is only rough.", "The lowest plasmon is taken as the first energy at which ε₁ rises through zero with an ε₂ under 2, or under 5 if that zero is sharp. The strongest peak of energy loss can lie far higher. Over 8 eV ε₁ often grazes zero, so the plasmon can be many eV wide, and another zero could have counted. Its energy hasn't been tested against measurement."], "structure": {"cell": {"a": 3.953, "c": 13.462}, "sites": [["Hf", "2g", 0, 0, 0.3547], ["Zr", "2h", "1/3", "2/3", 0.1481], ["Bi", "1a", 0, 0, 0], ["Bi", "1d", "1/3", "2/3", 0.5], ["As", "2i", "2/3", "1/3", 0.2538]], "relaxed_in": "r²SCAN", "starting_structure": "a calculated one from the Open Quantum Materials Database"}, "values": {"unscreened_plasma_energy_of_free_electrons_eV": 2.31, "least_unscreened_plasma_energy_over_polarisations_eV": 2.01, "polarisation_of_plasmon_and_onset": "across c", "lowest_plasmon_eV": 17.58, "interband_onset_eV": null, "reflectance_percent": {"450 nm": 50, "550 nm": 44, "633 nm": 45, "650 nm": 44}, "permittivity_at_633_nm": {"ε1": 6.9, "ε2": 16}, "dip_in_reflectance": {"wavelength_nm": 670, "reflectance_percent": 44}, "interband_ε2": {"0.5 eV": 57, "0.75 eV": 41, "1 eV": 33, "1.25 eV": 28, "1.5 eV": 20, "2 eV": 16, "3 eV": 19, "5 eV": 9.4}, "colour_CIELAB": {"L*": 73, "a*": 3, "b*": -5, "C*": 5}, "sunlight_absorbed_by_an_opaque_piece_percent": 48, "daylight_through_a_10_nm_film_percent": 27, "width_of_hyperbolic_range_eV": 0.0, "absorption_of_a_small_sphere_in_water_um2_per_um3": {"400 to 700 nm": 11, "700 to 1350 nm": 6.1}, "mean_interband_ε2_from_800_to_2500_nm": 34}, "ground_state": {"method": "r²SCAN", "program": "dft", "energy_above_hull_meV_per_atom": 0, "magnetic_order": "none"}, "notes_on_the_results": {"notes": ["The free electrons' plasma energy is 2.31 eV (2.4 across c and 2.0 along c). The plasmon is given for light polarised across c, where the crystal conducts best. That polarisation's ε₁ first rises through zero at 0.49 eV, but with an ε₂ of 63 that is too damped to count as a plasmon. The lowest zero that is sharp, or has little loss, is the plasmon at 17.58 eV.", "Up to 8 eV, the mean ε₂ of the transitions between bands has a local peak of 19 at 2.8 eV. For light polarised across c, the ε₂ of the transitions between bands is already over 1 at 0.3 eV, the lowest energy that is looked at, so no onset is given. A clear window, in which it stays under 1 just above the plasmon, is looked for only where the plasmon lies under 5 eV.", "At 633 nm, by axis, ε is 6.3 + 13i across c and 8.0 + 23i along c. Depending on the polarisation, it reflects 42% across c and 52% along c, a contrast of 10 points.", "The absorption of a small sphere of it in water has no strong, clear peak between 0.5 and 5 eV, but rises to 52 μm² per μm³ by 5 eV. The sphere's plasmon needs ε₁ near −3.5 and a small ε₂.", "From 3.25 eV to 4.23 eV, ε₁ is negative for one polarisation and positive for another, and that is the widest of several such stretches. But to count as hyperbolic it has to be larger in size than ε₂ in both, and no such range is 0.05 eV wide. Within that stretch it comes nearest at 3.75 eV, where ε is −1.3 + 13i across c and 1.3 + 13i along c."]}, "run_times": {"this_property": ["r²SCAN single point with independent-particle optics (8 atoms, 484 k-points, 142 bands, k·p interpolation between the k-points): 1.9 min on 4 vCPUs (AMD EPYC)."]}}